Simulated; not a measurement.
{"formula": "Ca3Ga2P4", "space_group": "C2/c", "property": "point defect", "of": {"defect": "Ga on Ca's site", "site": ["Ca", "4e", 0, 0.1004, 0.25]}, "method": {"name": "HSE06 supercell at one k-point, with the atoms held where r²SCAN left them after a search in PBEsol, and corrected for its size", "program": "VASP 6.6.1, with our DFT code for the band gap and the permittivities, and pydefect 0.10.1 for the correction", "known_error": "This sort of defect wasn't checked systematically, but donors' levels deeper than 0.1 eV were 0.3 eV from measured ones on average, and anion vacancies' 0.5 eV."}, "notes": ["The remaining notes are on the crystal's structure and ground state.", "The gap in r²SCAN is typically 20 to 30% too narrow, by our tests."], "caution": "Some of these results are doubtful; see the notes after them.", "structure": {"cell": {"a": 12.619, "b": 9.851, "c": 6.454, "beta": 91.02}, "sites": [["Ca", "4e", 0, 0.1004, 0.25], ["Ca", "8f", 0.1215, 0.3728, 0.9759], ["Ga", "8f", 0.2026, 0.1213, 0.5918], ["P", "8f", 0.1141, 0.3279, 0.4785], ["P", "8f", 0.1539, 0.088, 0.9382]], "relaxed_in": "r²SCAN", "starting_structure": "a calculated one from the Materials Project"}, "values": {"host_band_gap_eV": 1.69, "stable_charges": [1, 0, -1], "further_charges_may_be_stable": true, "transition_levels": [{"charges": "+1/0", "above_valence_band_eV": 0.59, "below_conduction_band_eV": 1.09}, {"charges": "0/-1", "above_valence_band_eV": 0.65, "below_conduction_band_eV": 1.04}]}, "ground_state": {"method": "r²SCAN", "program": "our DFT code", "energy_above_hull_meV_per_atom": 0, "magnetic_order": "none"}, "notes_on_the_results": {"notes": ["Charges from +1 to −1 were calculated, in a supercell of 54 atoms whose images lie 9.9 Å apart. There, at one mean-value k-point, away from Γ, VASP relaxed ten defect structures with PBEsol, and then, with r²SCAN, the best at each charge that the defect held. A relaxation stops, often at its first step in the second functional, once it is predicted to gain under 4 meV more in the first or 8 meV in the second, and that gain is counted. One that runs out of steps may have up to 50 meV left. The size correction (after Kumagai and Oba) uses a static permittivity of 15 to 24 by axis. Of two sites it is on the one that is lowest at a charge of +1, by 0.11 eV in PBEsol. Its other charges were started only there, and on another site its levels may differ.", "VASP then ran HSE06 on three of the defect's structures and on the perfect cell, with the atoms held. Those are the states that were stable in r²SCAN or might become so, and the hybrid hasn't tested any other charge. The valence-band top is the perfect cell's highest level, moved by r²SCAN's step from its k-point to the true top, and the gap of 1.7 eV is HSE06's by our DFT code.", "As the Fermi level rises through the gap, the defect's charge seems to go from +1 to 0, then −1. (+1/0) lies 0.59 eV above the valence-band top and 1.09 eV below the conduction-band bottom. (0/−1) lies 0.65 eV above the valence-band top and 1.04 eV below the conduction-band bottom.", "Counting from the valence-band top, the study from r²SCAN's energies, in the same gap, has (+1/0) at 0.52 eV; (0/−1) at 0.63 eV.", "At a charge of +1, it has 4 P at 2.40 to 2.68 Å and 2 Ga at 3.40 to 3.43 Å, where Ca had 6 P at 2.82 to 3.03 Å and 2 Ga at 3.35 Å (of which 2 P are now 3.54 to 3.60 Å away), and lies 0.6 Å off the site. At a charge of 0, with one unpaired electron and 43% of the atoms' spin on one Ga, it has 4 P at 2.57 to 2.77 Å and 2 Ga at 3.36 Å, where Ca had 6 P at 2.82 to 3.03 Å and 2 Ga at 3.35 Å (of which 2 P are now 3.32 to 3.36 Å away), and lies 0.3 Å off the site. At a charge of −1, it has 6 P at 2.74 to 3.30 Å, 1 Ca at 3.26 Å and 2 Ga at 3.35 Å, where Ca had 6 P at 2.82 to 3.03 Å and 2 Ga at 3.35 Å.", "Places off the site weren't searched at a charge of +1, and so small an ion may lie lower at one. Only the nearest neighbours are listed, so longer bonds may be left out.", "The study in r²SCAN has these doubts, which the hybrid hasn't tested. A separate search, for the crystal's doping limits, found this defect lower, with a formation energy at the valence-band top of 1.98 eV at a charge of −1, though perhaps on another site. So a stable charge or a level may be missing or wrong here.", "The charge 0 is stable by only 0.03 eV, which is within this method's error, so it may not be stable at all."]}, "run_times": {"this_property": ["Our DFT code, r²SCAN single point (18 atoms, 24 k-points): 9 s on 4 vCPUs (AMD EPYC).", "Our DFT code, HSE06 single point with band energies (18 atoms, 50 k-points, bands at 3 k-points): 3.1 min on 32 vCPUs (AMD EPYC).", "Our DFT code, r²SCAN single point with band energies (18 atoms, 50 k-points, bands at 4 k-points): 15 s on 4 vCPUs (AMD EPYC).", "Our DFT code, r²SCAN DFPT Γ-point phonons, permittivity and Born charges with their ground state (18 atoms, 72 k-points, further k-points of its own for the field's response): 3.2 min on 16 vCPUs (AMD EPYC).", "pydefect, finite-size charge corrections, 11 runs: 2 to 3 s each on 4 vCPUs, summing to 25 s.", "Its runs, timed or not, include those on the perfect crystal, and the semilocal search for the defect's structures."]}}